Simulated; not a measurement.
{"formula": "Cs2Mg2InCl7", "space_group": "I4/mmm", "property": "refractive index and optical absorption", "method": {"name": "r²SCAN+rVV10 by independent particles, moved to HSE06's gap, without excitons, local fields, phonons or spin–orbit coupling", "program": "dft", "known_error": "In our tests on 54 crystals with direct gaps over 1.2 eV, it missed the refractive index measured below the gap by 3% on average, while Abbe numbers were about a quarter too high, and absorption near the edge was often only half the measured."}, "notes": ["The onsets rest on HSE06's gap, which is too narrow in such halides, and leave out excitons, which lower a real edge and so take back part of that error. In our tests on five, that gap lay from 1.5 eV under the measured edge of absorption to 0.3 above it.", "Coordinates of k are in the reciprocal axes of the conventional cell.", "The remaining notes are on the crystal's structure and ground state.", "The gap of a halide in r²SCAN+rVV10 is typically 25 to 35% too narrow, by our tests."], "structure": {"cell": {"a": 5.008, "c": 26.592}, "sites": [["Cs", "4e", 0, 0, 0.1826], ["Mg", "4e", 0, 0, 0.4064], ["In", "2a", 0, 0, 0], ["Cl", "2b", 0, 0, 0.5], ["Cl", "4e", 0, 0, 0.3131], ["Cl", "8g", 0, 0.5, 0.0903]], "relaxed_in": "r²SCAN+rVV10", "starting_structure": "a calculated one from the Alexandria database"}, "values": {"refractive_index_at_long_wavelengths": 1.78, "electronic_permittivity": 3.17, "refractive_index_at_589_nm": 1.82, "birefringence_at_long_wavelengths": 0.0, "birefringence_at_589_nm": 0.001, "abbe_number": 32, "onset_of_direct_absorption_at_1_per_μm_eV": 5.23, "onset_above_band_gap_eV": 0.15, "onset_of_direct_absorption_at_10_per_μm_eV": 5.41, "direct_absorption_at_589_nm_per_μm": 0, "efficiency_of_an_ideal_solar_cell_0.5_μm_thick_by_direct_absorption_percent": 0.0}, "ground_state": {"method": "r²SCAN+rVV10", "program": "dft", "energy_above_hull_meV_per_atom": 42, "magnetic_order": "none"}, "notes_on_the_results": {"notes": ["Every transition is moved up by 0.59 eV, which makes the least direct gap 5.23 eV, as in HSE06. The band gap in HSE06 is 5.08 eV, and without phonons nothing is absorbed between the two.", "The transition across r²SCAN+rVV10's least direct gap, at the zone-boundary point k = (0.5, 0, 0.5), is allowed: its Kane energy 2|p|²/m is 2.80 eV, as a mean over polarisations (4.2 across c and 0.00 along c).", "Some polarisation reaches 1 per μm at 5.23 eV, and at 5.48 eV all of them do, a spread of 0.25 eV. By axis, it is first reached at 5.23 eV across c and 5.48 eV along c.", "Up to 12 eV, the mean ε₂, smoothed by 0.1 eV, has peaks of 3.4 at 5.8 eV, 3.1 at 6.6 eV and 3.8 at 10.2 eV."]}, "run_times": {"this_property": ["HSE06 single point with band energies (12 atoms, 25 k-points, bands at 3 k-points): 16 s on 16 vCPUs (Intel Xeon).", "r²SCAN+rVV10 single point with independent-particle optics (12 atoms, 64 k-points, 110 bands, k·p interpolation between the k-points): 42 s on 4 vCPUs (Intel Xeon).", "r²SCAN+rVV10 single point with independent-particle optics (12 atoms, 64 k-points, 1 k-point for the optics, 34 empty bands): 33 s on 4 vCPUs (Intel Xeon).", "Together these used 9.3 vCPU-minutes."]}}